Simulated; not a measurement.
{"formula": "TeO2", "space_group": "Fdd2", "property": "point defect", "of": {"defect": "Cl on O's site"}, "method": {"name": "HSE06 supercell at one k-point, with the atoms held where r²SCAN left them after a search in PBEsol, and corrected for its size", "program": "VASP 6.6.1, with our DFT code for the band gap and the permittivities, and pydefect 0.10.1 for the correction"}, "notes": ["Charges from +1 to −1 were calculated, in a supercell of 54 atoms whose images lie 10.0 Å apart. There, at one mean-value k-point, away from Γ, VASP relaxed twelve defect structures with PBEsol, and then, with r²SCAN, the best at each charge that the defect held. A relaxation stops, often at its first step in the second functional, once it is predicted to gain under 4 meV more in the first or 8 meV in the second, and that gain is counted. One that runs out of steps may have up to 50 meV left. The size correction (after Kumagai and Oba) uses a static permittivity of 5 to 28 by axis.", "Only the nearest neighbours are listed, so longer bonds may be left out.", "The remaining notes are on the crystal's structure and ground state.", "The gap in r²SCAN is typically 20 to 30% too narrow, by our tests."], "caution": "Some of these results are doubtful; see the notes after them.", "values": {"host_band_gap_eV": 4.4, "stable_charges": [1, 0, -1], "transition_levels": [{"charges": "+1/0", "above_valence_band_eV": 2.93, "below_conduction_band_eV": 1.47}, {"charges": "0/-1", "above_valence_band_eV": 2.94, "below_conduction_band_eV": 1.46}]}, "structure": {"cell": {"a": 8.207, "b": 10.389, "c": 4.496}, "sites": [["Te", "8a", 0, 0, 0], ["O", "16b", 0.1015, 0.1879, 0.9641]], "relaxed_in": "r²SCAN", "starting_structure": "a calculated one from the Alexandria database"}, "ground_state": {"method": "r²SCAN", "program": "our DFT code", "energy_above_hull_meV_per_atom": 15, "magnetic_order": "none"}, "notes_on_the_results": {"notes": ["VASP then ran HSE06 on three of the defect's structures and on the perfect cell, with the atoms held. Those are the states that were stable in r²SCAN or might become so, and the hybrid hasn't tested any other charge. The valence-band top is the perfect cell's highest level, moved by r²SCAN's step from its k-point to the true top, and the gap of 4.4 eV is HSE06's by our DFT code. These values leave out spin–orbit coupling, which narrows the ground state's gap by 0.04 eV.", "As the Fermi level rises through the gap, the defect's charge goes from +1 to 0, then −1. (+1/0) lies 2.93 eV above the valence-band top and 1.47 eV below the conduction-band bottom. (0/−1) lies 2.94 eV above the valence-band top and 1.46 eV below the conduction-band bottom.", "Counting from the valence-band top, the study from r²SCAN's energies, in the same gap, has (+1/0) at 2.84 eV; (0/−1) at 2.99 eV.", "At a charge of +1, it has 2 Te at 2.41 to 2.82 Å and 2 O at 2.88 Å, where O had 2 Te at 1.89 to 2.13 Å and 2 O at 2.68 to 2.86 Å, and lies 0.3 Å off the site. At a charge of 0, with one unpaired electron and 69% of the atoms' spin on one Te, it has 4 Te at 2.71 to 3.03 Å and 6 O at 2.93 to 3.25 Å, where O had 3 Te at 1.89 to 3.11 Å and 6 O at 2.68 to 3.08 Å, and lies 0.7 Å off the site. At a charge of −1, it has 3 Te at 2.55 to 3.10 Å and 4 O at 2.93 to 3.00 Å, where O had 3 Te at 1.89 to 3.11 Å and 4 O at 2.68 to 3.08 Å (of which 1 Te is now 3.29 Å away), and lies 0.5 Å off the site, and one O atom has moved 1.3 Å off its site.", "The charge 0 is stable by only 0.01 eV, which is within this method's error, so it may not be stable at all. HSE06 often makes so wide a gap too narrow, by a few tenths of an eV or, in the widest, by over 2 eV, so levels may lie further from one edge or both than is given, and one just inside the true gap may be missed.", "The remaining notes are on the crystal's structure and ground state.", "The crystal lies 15 meV per atom above another structure of this formula, a measured one (COD 1520934) in space group P2_12_12_1.", "Another structure of this formula, a measured one (COD 1530871) in space group P4_32_12, lies 14 meV per atom below the crystal."], "on_the_method": {"known_error": "Twenty donors' levels were 0.13 eV from measured ones on average, but the eight deeper than 0.1 eV were 0.3 off and the worst 1.2."}}, "run_times": {"this_property": ["Our DFT code, r²SCAN single point (6 atoms, 5×5×5 k-mesh): 5 s on 4 vCPUs (AMD EPYC).", "Our DFT code, HSE06 single point with band energies (6 atoms, 75 k-points, bands at 3 k-points): 23 s on 16 vCPUs (AMD EPYC).", "Our DFT code, r²SCAN single point with band energies (6 atoms, 7×7×7 k-mesh, bands at 4 k-points): 8 s on 4 vCPUs (AMD EPYC).", "Our DFT code, r²SCAN DFPT Γ-point phonons, permittivity and Born charges with their ground state (6 atoms, 5×5×5 k-mesh, further k-points of its own for the field's response): 11 s on 16 vCPUs (AMD EPYC).", "pydefect, finite-size charge corrections, 13 runs: 2 to 3 s each on 4 vCPUs, summing to 28 s.", "Its runs, timed or not, include those on the perfect crystal, and the semilocal search for the defect's structures."]}}